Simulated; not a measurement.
{"material": "amorphous Zn₆₀Sn₄₀ oxide", "family": "amorphous oxide semiconductors", "design": {"base": "Sn", "second": "Zn", "second_percent": 60, "third": null, "third_percent": 0, "fourth": null, "fourth_percent": 0}, "nominal_atomic_percent": {"O": 58.33, "Sn": 16.67, "Zn": 25.0}, "method": "The learned potential PET-MAD-S 1.6 cooled 6 melts of about 102 atoms (starting temperature 3100 to 3500 K) at 68 to 77 K/ps, with its pressure corrected to DFT's, to 45% of their starting temperature, and then to 300 K in a few ps. r²SCAN+rVV10 then relaxed each glass's atoms and volume at 0 K. Springs kept the hot anions from pairing. So fast a quench leaves more disorder than a real glass has, and the composition may really crystallise or unmix. VASP then calculated the cells in r²SCAN+rVV10 at one k-point, without spin. A cell counts as relaxed if no force is over 0.15 eV/Å. A learned potential proposes how the ions follow a strain or a field, and directions in which it slides are pinned. That can leave one cell's modulus a fifth too high. The moduli are Voigt's averages, an upper bound. Neighbours are counted within 1.32 times the cation's usual distance to its three nearest anions, and their means are over the cations. The mean bond length averages each kind of bond's median. The formation energy is from the elements' crystals and molecules, whose runs had their own cutoff and k-meshes, with no correction. The electrons' responses are plain r²SCAN's. ε∞ is from our DFT code, by perturbation theory on a 3×3×3 mesh, with the cells as VASP had relaxed them. The ions' part of κ is VASP's, with Born charges from a finite field at one k-point. The spectrum is VASP's, of independent electrons on a 3×3×3 mesh, with the empty bands raised by HSE06's shift. Tauc's line is fitted where α is 30,000 to 200,000 per cm, and no gap is given where it ends well below the cells' lowest transitions. The index is at 633 nm, from our DFT code's ε∞, with that spectrum's dispersion.", "check_against_measurements": {"summary": "Against measurements on dense films and bulk glasses of oxides and oxynitrides, this method's mean error, and its root-mean-square error in a change, were: density 1% low and 5% (45 cases); Young's modulus 18% low and 21% (29 cases); index 1% high and 3% (34 cases); dielectric constant κ 3% low and 37% (76 cases); Tauc gap 13% low and 23% (31 cases, and 1 with no value). Over amorphous materials of all sorts, they were 1% high and 2% for 50 bond lengths, and 1% high and 13% for 53 coordination numbers. No formation energy or thermal conductivity was compared. Those cases had ε∞ from VASP's finite field at one k-point, so the index and κ with our DFT code's ε∞ haven't been compared with measurements.", "properties": {"density": {"bar": "met", "least_change_taken_as_resolved": "12%"}, "Young's modulus": {"bar": "missed, with an error in a change of 21% (23% among films), against a bar of 11% and 64% for predicting no change", "least_change_taken_as_resolved": "26%"}, "refractive index": {"bar": "missed, with an error in a change of 4.1% among films, against a bar of 3.5% and 19% for predicting no change", "least_change_taken_as_resolved": "7%"}, "dielectric constant κ": {"bar": "missed, with an error in a change of 37% (45% among films), against a bar of 15% and 90% for predicting no change", "least_change_taken_as_resolved": "57%"}, "mean bond length": {"bar": "missed, with an error in a change of 2.7% among films, against a bar of 2% and 22% for predicting no change", "least_change_taken_as_resolved": "4%"}, "mean coordination number": {"bar": "missed, with an error in a change of 13% (15% among films), against a bar of 10% and 69% for predicting no change", "least_change_taken_as_resolved": "17%"}}}, "density_g_per_cm3": {"mean": 6.182, "standard_error": 0.032, "cells": 6}, "youngs_modulus_gpa": {"mean": 112.346, "standard_error": 2.621, "cells": 6}, "refractive_index": {"mean": 2.16, "standard_error": 0.004, "cells": 4}, "static_dielectric_constant": {"mean": 15.205, "standard_error": 0.84, "cells": 4}, "mean_coordination": {"mean": 5.004, "standard_error": 0.032, "cells": 6}, "mean_bond_length_angstrom": {"mean": 2.032, "standard_error": 0.002, "cells": 6}, "formation_energy_ev_per_atom": {"mean": -1.666, "standard_error": 0.004, "cells": 6}, "reuss_lower_bound_on_youngs_modulus_gpa": 98.872, "neighbours": {"O": {"Sn": {"number": 1.655, "median_distance_angstrom": 2.064}, "Zn": {"number": 1.919, "median_distance_angstrom": 2.004}}, "Sn": {"O": {"number": 5.794, "median_distance_angstrom": 2.064}}, "Zn": {"O": {"number": 4.477, "median_distance_angstrom": 2.004}}}, "notes_on_the_results": {"remarks": ["HSE06's highest filled and lowest empty levels at Γ, which may be a defect's, lie 2.27, 2.18, 2.08, 2.04 eV apart in the cells. It puts the six levels on each side of the gap 1.20 eV further apart, on average, than r²SCAN does.", "No Tauc gap is given, since the fitted line ends below the cells' lowest transitions.", "The cells' own indices are 2.151, 2.156, 2.161, 2.171, and those cells' mean density is 6.222 g/cm³."]}, "run_times": ["r²SCAN response to a field in our DFT code, 4 runs (101 to 103 atoms): 27 to 33 s each on one H100."]}